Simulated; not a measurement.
{"film": "amorphous In–Ga–Zn oxide (In:Ga:Zn = 1:3:6)", "defect": "an oxygen vacancy", "method": "Plane-wave PAW DFT in VASP 6.6.1, with the potentials In_d, Ga_d_GW, Zn, O and H, at 450 eV, in a periodic amorphous cell of about 72 metal atoms, made self-consistent at the one k-point (¼, ¼, ¼). Each run begins with a rough one in PBEsol, which in a charged cell gives a BRMIX warning, as it starts from neutral atoms. Every run is a single point at a structure that r²SCAN relaxed in our DFT code, in a cell that a learned potential had quenched. A defect's structure is a minimum from a search about one site. It needn't be the lowest there, nor its charge the stable one. The cell has one defect for about 100 O, and a uniform background cancels any charge. Its O are matched to the perfect film's by the least movement, which also names any vacant site, and a distance from the defect is from the nearest of that site and its H. The O K edge is the absorption of X-rays by one O's 1s electron, in the dipole approximation, as the mean of three polarisations. The cell is made self-consistent, without spin, with a whole 1s electron or half of one taken from that O and from the cell, in the meta-GGA r²SCAN or LAK. With that density held, the empty levels are found at four special k-points. A line's energy is its level, plus the cost in total energy of the whole hole in the same functional, plus one constant for each method, which puts crystalline ZnO's highest peak at 537.6 eV, the median of seven published spectra, which span 1.1 eV. Lines are Gaussians, 1 eV wide at half height, and there are no vibrations or excitations of a second electron. Everything is for 528 to 548 eV. The edge is where the cross-section first reaches 0.25 Mb, the mean energy is weighted by it, and a peak is a maximum that stands out by 3% of the highest. An initial-state shift is the depth of r²SCAN's 1s level with no hole, less the mean in the perfect cell. For that, the levels of the half of the atoms that lie furthest from the defect are aligned with the perfect cell's. The O is the hydroxyl's, or at a vacancy the one within 4 Å whose level the vacancy changes most, up or down. It's compared with the O at the same site of the perfect film. A film's spectrum would be the mean over all its O. The initial-state shifts aren't corrected for the charged defect's periodic images or background. In, Ga and Zn count as bonded to O within 2.65, 2.35 and 2.5 Å, and to H within 2.45, 2.2 and 2.25, and H to O within 1.3.", "film's_making": "The film is modelled by 8 cubic, periodic and stoichiometric cells of 154 atoms, with no surface and no hydrogen of their own. A learned potential cooled each from a melt, at 10 K/ps from 1,900 to 700 K, at no pressure. r²SCAN relaxed the cells to zero pressure, though a cube keeps a shear stress of about 1 GPa, and aged them: it put a vacancy (neutral, and +2) or a proton at each O, or a hydride beside each metal atom, relaxed, undid that and relaxed again, and kept any form that was over 0.04 eV lower with no O–O or metal–metal bond. A wider search can still find lower ones. A sputtered or ALD film isn't made so, and its structure may differ.", "known_errors": "At three sites in r²SCAN with a whole hole, a 3×3×3 mesh in place of the four k-points changed the cross-section by 1% on average, and moved the edge and peaks by at most 0.1 eV, though a faint peak can come or go. No larger cell was tried, and no second code has repeated a spectrum.", "lab_check": "Six measured peaks of crystalline β-Ga₂O₃, In₂O₃ and Mg(OH)₂ were compared with our nearest ones. On the scale that we had fixed beforehand, from the highest peaks of ZnO and MgO, r²SCAN's with a whole hole were 1.0 eV off on average, or 30% of the peaks' spacing, which misses our bar of 15%. That matched different peaks of MgO, so after seeing the spectra we set the scale here on ZnO alone. On it the miss is 0.5 eV (15%) with a whole hole in either functional, which is no fresh test. Half a hole does as well on the oxides, but gives no separate first peak in the hydroxide. The heights weren't checked, and we found no measured spectrum of a film like these or of a defect.", "series": "O K edges: oxygen vacancies in amorphous In–Ga–Zn oxide (In:Ga:Zn = 1:3:6)", "cell": {"name": "cell 4, site 91", "atoms_with_no_defect": "In7 Ga21 Zn42 O84", "side_Å": 12.47, "film's_density_g/cm³": 5.44}, "charge": "+2", "metals_about_the_vacant_site_in_the_perfect_film": "In2GaZn", "atoms_within_4_Å_of_the_defect_or_described_below,_by_their_numbers_in_this_cell,_xyz_in_Å": "the vacant site: 0.00 0.00 0.00; O 81: -1.18 0.49 -1.53; In 3: -1.96 0.14 0.47; O 133: -0.77 -1.27 1.38; Zn 56: 0.87 -1.95 0.67; Ga 26: 0.18 -0.58 -2.18; O 89: 1.51 -1.36 -1.09; In 4: 1.16 2.23 0.90; O 105: -0.98 2.37 0.78; O 101: 0.96 1.15 2.65; O 109: 2.89 0.92 0.57; Zn 59: 3.17 -0.35 -0.92; O 132: 1.31 0.50 -3.06; O 144: -2.92 -1.63 -0.61; Zn 50: -1.56 -2.99 -0.91; O 97: -0.51 -2.26 -2.63; In 6: 2.56 -0.21 2.50; O 78: 2.44 -2.11 1.70; O 111: 0.27 -3.67 -0.25; O 142: 0.96 3.47 -0.80; Ga 13: -1.88 1.77 -2.71; O 114: -3.65 1.25 0.36", "about_this_form": ["The film doesn't go back once this defect is undone, so its changes include a lasting rearrangement."], "O": "atom 111", "is": "the most changed O within 4 Å", "neighbours_(and_how_many_O_each_metal_has)": "Ga at 1.84 Å (4 O), Zn at 2.04 Å (4 O), Zn at 2.06 Å (4 O), In at 2.20 Å (6 O)", "from_the_defect_Å": 3.68, "in_the_perfect_film": "Ga at 1.89 Å (5 O), Zn at 1.98 Å (4 O), In at 2.11 Å (6 O), Zn at 2.48 Å (6 O)", "moved_from_there_Å": 0.65, "initial-state_shift_in_r²SCAN_eV": 0.33, "of_which_the_change_from_the_perfect_film_eV": 0.8, "absorption_in_the_perfect_film": {"cross-section_in_Mb_at_every_0.5_eV_from_528_eV": {"r²SCAN, whole hole": "0.00 0.00 0.00 0.00 0.00 0.01 0.03 0.09 0.16 0.28 0.48 0.76 1.11 1.19 0.96 0.87 0.90 0.91 0.96 0.91 0.74 0.65 0.62 0.53 0.47 0.52 0.53 0.50 0.46 0.42 0.40 0.37 0.33 0.30 0.30 0.31 0.29 0.28 0.27 0.27 0.30", "r²SCAN, half a hole": "0.00 0.00 0.00 0.00 0.01 0.03 0.07 0.12 0.18 0.28 0.42 0.60 0.91 1.10 1.06 1.03 1.01 1.04 1.15 1.11 0.98 0.87 0.75 0.65 0.68 0.74 0.71 0.64 0.58 0.57 0.53 0.45 0.40 0.37 0.38 0.35 0.33 0.31 0.30 0.32 0.36", "LAK, whole hole": "0.00 0.00 0.00 0.00 0.00 0.01 0.04 0.09 0.16 0.28 0.48 0.77 1.11 1.13 0.90 0.83 0.87 0.89 0.94 0.87 0.71 0.63 0.59 0.51 0.46 0.50 0.51 0.48 0.44 0.41 0.40 0.36 0.33 0.31 0.30 0.31 0.29 0.27 0.26 0.26 0.30"}, "peaks_in_eV_(and_Mb)": {"r²SCAN, whole hole": "534.3 (1.22), 537.1 (0.97), 540.8 (0.54)", "r²SCAN, half a hole": "534.6 (1.10), 537.1 (1.16), 540.5 (0.74)", "LAK, whole hole": "534.2 (1.18), 537.0 (0.94), 540.8 (0.52)"}, "edge_eV": {"r²SCAN, whole hole": 532.4, "r²SCAN, half a hole": 532.36, "LAK, whole hole": 532.4}, "mean_energy_eV": {"r²SCAN, whole hole": 538.4, "r²SCAN, half a hole": 538.72, "LAK, whole hole": 538.4}}, "absorption_with_the_defect": {"cross-section_in_Mb_at_every_0.5_eV_from_528_eV": {"r²SCAN, whole hole": "0.00 0.00 0.00 0.00 0.00 0.00 0.01 0.03 0.11 0.26 0.46 0.75 1.05 1.23 1.09 0.91 0.83 0.84 0.95 1.00 0.85 0.67 0.58 0.55 0.48 0.46 0.48 0.46 0.49 0.54 0.50 0.44 0.42 0.37 0.32 0.30 0.30 0.30 0.30 0.30 0.35", "r²SCAN, half a hole": "0.00 0.00 0.00 0.00 0.00 0.01 0.02 0.07 0.15 0.25 0.40 0.58 0.85 1.09 1.16 1.13 1.01 0.94 1.03 1.14 1.09 0.91 0.80 0.71 0.63 0.63 0.60 0.59 0.67 0.67 0.62 0.60 0.53 0.44 0.38 0.36 0.35 0.35 0.34 0.38 0.41", "LAK, whole hole": "0.00 0.00 0.00 0.00 0.00 0.00 0.01 0.04 0.12 0.27 0.48 0.76 1.06 1.20 1.03 0.87 0.78 0.78 0.90 0.96 0.82 0.65 0.56 0.52 0.46 0.43 0.45 0.45 0.47 0.53 0.49 0.44 0.42 0.37 0.32 0.30 0.30 0.29 0.29 0.30 0.35"}, "peaks_in_eV_(and_Mb)": {"r²SCAN, whole hole": "534.5 (1.23), 537.4 (1.00), 542.5 (0.54)", "r²SCAN, half a hole": "535.0 (1.16), 537.6 (1.15), 542.2 (0.69)", "LAK, whole hole": "534.4 (1.21), 537.4 (0.97), 542.5 (0.53)"}, "edge_eV": {"r²SCAN, whole hole": 532.48, "r²SCAN, half a hole": 532.49, "LAK, whole hole": 532.43}, "mean_energy_eV": {"r²SCAN, whole hole": 538.61, "r²SCAN, half a hole": 538.97, "LAK, whole hole": 538.61}}, "change_from_the_perfect_film_eV": {"edge": {"r²SCAN, whole hole": 0.08, "r²SCAN, half a hole": 0.13, "LAK, whole hole": 0.03}, "mean energy": {"r²SCAN, whole hole": 0.21, "r²SCAN, half a hole": 0.25, "LAK, whole hole": 0.21}}, "run_times": ["r²SCAN ground state, with core levels and field gradients, in VASP, 2 runs (153 to 154 atoms): 477 to 615 s each on 16 vCPUs (AMD EPYC, Intel Xeon).", "r²SCAN single point with a core hole, and its absorption at that density, in VASP, 2 runs (153 to 154 atoms): 1,531 to 2,038 s each on 16 vCPUs (AMD EPYC, Intel Xeon).", "r²SCAN single point with half a core hole, and its absorption at that density, in VASP, 2 runs (153 to 154 atoms): 1,649 to 1,850 s each on 16 vCPUs (AMD EPYC, Intel Xeon).", "LAK single point with a core hole, and its absorption at that density, in VASP, 2 runs (153 to 154 atoms): 1,768 to 2,200 s each on 16 vCPUs (AMD EPYC).", "LAK ground state, with core levels and field gradients, in VASP, 2 runs (153 to 154 atoms): 521 to 673 s each on 16 vCPUs (AMD EPYC, Intel Xeon)."]}